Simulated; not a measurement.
{"formula": "Hf3Ti2Cu3", "space_group": "Immm", "property": "electric field gradients and quadrupole couplings", "method": {"name": "r²SCAN", "program": "dft", "known_error": "In our tests on 74 crystals, none a known magnet or with a U, 83 quadrupole couplings lay typically 10% from the measured ones, but small ones can be far off, and in four salts with nearly degenerate d orbitals Fe's Mössbauer splittings were mostly 1.6 to 3 times too large."}, "notes": ["The gradients are for atoms at rest. Vzz is the tensor's principal value of largest size. A coupling is the size of eQVzz/h, for the isotope's tabulated quadrupole moment Q (Stone, IAEA, INDC(NDS)-0833, 2021). A site's number counts its element's sites in the structure's order.", "Spin–orbit coupling is left out, which can move the gradients at and beside Hf. In our tests it moved some heavy elements' by next to nothing, and Bi's in Bi₂Se₃ by over half.", "The gradients are those of the magnetic state, whose order, uneven filling of the orbitals or slight distortion can give a site a gradient or an asymmetry that the structure's symmetry forbids. Where it makes a site's atoms differ, the largest is given. An NQR line leaves out the hyperfine field of that order, which would split it."], "caution": "Some of these results are doubtful; see the notes after them.", "structure": {"cell": {"a": 3.128, "b": 4.562, "c": 18.889}, "sites": [["Hf", "2a", 0, 0, 0], ["Hf", "4j", 0.5, 0, 0.3737], ["Ti", "4i", 0, 0, 0.2395], ["Cu", "2c", 0.5, 0.5, 0], ["Cu", "4j", 0.5, 0, 0.1253]], "relaxed_in": "r²SCAN", "starting_structure": "a calculated one from the Alexandria database"}, "values": {"sites": {"Hf1": {"Vzz_1e21_V_per_m2": 4.75, "asymmetry": 0.84, "isotope": "177Hf", "quadrupole_coupling_size_MHz": 387, "highest_NQR_line_MHz": 76.7}, "Hf2": {"Vzz_1e21_V_per_m2": -10.5, "asymmetry": 0.17, "isotope": "177Hf", "quadrupole_coupling_size_MHz": 853, "highest_NQR_line_MHz": 182}, "Ti": {"Vzz_1e21_V_per_m2": -2.05, "asymmetry": 0.55, "isotope": "49Ti", "quadrupole_coupling_size_MHz": 12.2, "highest_NQR_line_MHz": 2.54}, "Cu1": {"Vzz_1e21_V_per_m2": -1.42, "asymmetry": 0.87, "Vzz_axis": "along c", "isotope": "63Cu", "quadrupole_coupling_size_MHz": 7.56, "highest_NQR_line_MHz": 4.23}, "Cu2": {"Vzz_1e21_V_per_m2": -1.14, "asymmetry": 0.63, "Vzz_axis": "at 46° to its shortest bond (to Ti)", "isotope": "63Cu", "quadrupole_coupling_size_MHz": 6.07, "highest_NQR_line_MHz": 3.23}}}, "ground_state": {"method": "r²SCAN", "program": "dft", "energy_above_hull_meV_per_atom": 86, "magnetic_order": "antiferromagnetic"}, "notes_on_the_results": {"notes": ["By Löwdin's projections, Cu1's d orbitals hold 9.63 electrons, and dxy + dx²−y² − (dxz + dyz)/2 − dz² is −0.01, with z along the axis of Vzz; Cu2's d orbitals hold 9.64 electrons, and dxy + dx²−y² − (dxz + dyz)/2 − dz² is −0.01, with z along the axis of Vzz. These counts move charge from anions to cations, so they compare only between sites with like neighbours, and to about 0.03 electron. A positive imbalance makes Vzz more positive, but uneven p orbitals, which aren't counted, often outweigh it.", "At Hf1, Hf2 and Ti, a coarser mesh of k-points may change the gradient by up to a quarter, or by 0.04 × 10²¹ V/m² where it is small.", "Where the asymmetry is near 1, Vzz's sign and axis say little.", "The remaining notes are on the crystal's structure and ground state.", "Only some starts reach its moments, and DFT often gives such a metal moments that the real one lacks, so this one's may not be real.", "In its magnetic order, a distortion strains the crystal by up to 0.8% and shifts atoms by up to 0.03 Å, which is averaged out in the structure that is given."]}, "run_times": {"this_property": ["r²SCAN single point with electric field gradients, 2 runs (16 atoms, spin-polarised): 70 s (360 k-points) and 5.9 min (750 k-points) on 16 vCPUs.", "r²SCAN single point (16 atoms, 392 k-points, spin-polarised): 3.8 min on 16 vCPUs (Intel Xeon).", "Together these used 2.9 vCPU-hours."]}}